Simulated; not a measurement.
{"formula": "Ag2CdSiTe2Se2", "space_group": "C2", "property": "refractive index and optical absorption", "method": {"name": "r²SCAN+rVV10 by independent particles, moved to HSE06's gap, without excitons, local fields, phonons or spin–orbit coupling", "program": "dft", "known_error": "In our tests on 54 crystals with direct gaps over 1.2 eV, it missed the refractive index measured below the gap by 3% on average, while Abbe numbers were about a quarter too high, and absorption near the edge was often only half the measured."}, "notes": ["If p, d or f levels of Te form a band edge, spin–orbit coupling mixes them, which can shrink the spread between polarisations.", "The onsets share the error of HSE06's gap. In our tests on 80 compounds of Cu or Ag, HSE06 missed the measured gap by 0.35 eV on average, and was usually too narrow.", "The remaining notes are on the crystal's structure and ground state.", "r²SCAN+rVV10 puts Cu's and Ag's filled d levels too high, so such a compound's gap is typically 0.6 to 1.1 eV too narrow, and can close.", "With spin–orbit coupling a gap in r²SCAN+rVV10 is usually too narrow, so it needn't be nearer the real one than the gap without."], "caution": "Some of these results are doubtful; see the notes after them.", "structure": {"cell": {"a": 13.541, "b": 6.044, "c": 6.004, "beta": 114.75}, "sites": [["Ag", "4c", 0.2487, 0, 0.2842], ["Cd", "2a", 0, 0.533, 0], ["Si", "2b", 0, 0.051, 0.5], ["Te", "4c", 0.1277, 0.8039, 0.8387], ["Se", "4c", 0.1102, 0.253, 0.3738]], "relaxed_in": "r²SCAN+rVV10", "starting_structure": "a calculated one from the Open Quantum Materials Database"}, "values": {"refractive_index_at_long_wavelengths": 2.8, "electronic_permittivity": 7.82, "refractive_index_at_589_nm": 3.15, "refractive_index_at_589_nm_by_polarisation": {"at 8° from c": 3.08, "along b": 3.11, "nearly perpendicular to the bc plane": 3.26}, "birefringence_at_long_wavelengths": 0.106, "birefringence_at_589_nm": 0.185, "abbe_number": null, "onset_of_direct_absorption_at_1_per_μm_eV": 1.39, "onset_above_band_gap_eV": 0.06, "onset_of_direct_absorption_at_10_per_μm_eV": 2.38, "direct_absorption_at_589_nm_per_μm": 5.4, "efficiency_of_an_ideal_solar_cell_0.5_μm_thick_by_direct_absorption_percent": 30.5}, "ground_state": {"method": "r²SCAN+rVV10", "program": "dft", "energy_above_hull_meV_per_atom": 60, "magnetic_order": "none"}, "notes_on_the_results": {"notes": ["Every transition is moved up by 0.50 eV, which makes the least direct gap 1.33 eV, as in HSE06. That is also its band gap.", "The transition across r²SCAN+rVV10's least direct gap, at Γ, is allowed: its Kane energy 2|p|²/m is 3.99 eV, as a mean over polarisations. That is summed over the 2 transitions within about 0.03 eV of the lowest.", "Some polarisation reaches 1 per μm at 1.36 eV, and at 1.70 eV all of them do, a spread of 0.34 eV. The first polarisation lies perpendicular to the ab plane and the last at 6° from a, 85° apart.", "Up to 8 eV, the mean ε₂, smoothed, has a peak of 11 at 4.9 eV.", "Light of 589 nm lies above the direct gap, so the index there is the real part of a complex one, which we haven't tested and which can change fast with the wavelength. The mean index rises by 0.1342 from 656 to 486 nm, for an Abbe number of 16.0, which doesn't count, since the crystal absorbs at or near those wavelengths.", "Sunlight (AM1.5G) offers 35.2 mA/cm² above the band gap of 1.33 eV, of which a film 500 nm thick on a mirror, with no reflection at its front, absorbs 32.0. With only the radiative loss of a perfect absorber with that gap, a film's efficiency would be 30.5%.", "Spin–orbit coupling, which is left out, narrows the least direct gap by 0.16 eV, and may move the onsets by as much. The absorption at 589 nm could then be much stronger."]}, "run_times": {"this_property": ["HSE06 single point with band energies (8 atoms, 75 k-points, bands at 2 k-points): 38 s on 16 vCPUs (AMD EPYC).", "r²SCAN+rVV10 single point with independent-particle optics, 2 runs (8 atoms, 147 k-points): 54 s (1 k-point for the optics, 13 empty bands) and 11 min (41 empty bands) on 4 vCPUs (AMD EPYC).", "Together these used 59 vCPU-minutes."]}}